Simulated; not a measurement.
{"formula": "BePH", "space_group": "C2/m", "property": "refractive index and optical absorption", "method": {"name": "r²SCAN+rVV10 by independent particles, moved to HSE06's gap, without excitons, local fields, phonons or spin–orbit coupling", "program": "dft", "known_error": "In our tests on 54 crystals with direct gaps over 1.2 eV, it missed the refractive index measured below the gap by 3% on average, while Abbe numbers were about a quarter too high, and absorption near the edge was often only half the measured."}, "notes": ["Local fields would lower the index and the absorption most for light polarised perpendicular to its layers. In our tests on four layered semiconductors, that index less the one within the layers was 0.2 to 0.6 too high, so a large birefringence may be half the real one, and a small one many times too small or of the wrong sign.", "The onsets share the error of HSE06's gap. In our tests on 150 semiconductors to which it gave 1 to 4 eV, HSE06 missed the measured gap by 0.3 eV on average, and was up to about 1 eV too narrow in ionic ones.", "Coordinates of k are in the reciprocal axes of the conventional cell.", "The remaining notes are on the crystal's structure and ground state.", "The gap in r²SCAN+rVV10 is typically 20 to 30% too narrow, by our tests."], "values": {"refractive_index_at_long_wavelengths": 2.47, "electronic_permittivity": 6.12, "refractive_index_at_589_nm": 2.69, "refractive_index_at_589_nm_by_polarisation": {"along c": 2.45, "along a": 2.79, "along b": 2.82}, "birefringence_at_long_wavelengths": 0.219, "birefringence_at_589_nm": 0.373, "abbe_number": null, "onset_of_direct_absorption_at_1_per_μm_eV": 2.34, "onset_above_band_gap_eV": 0.07, "onset_of_direct_absorption_at_10_per_μm_eV": 4.02, "direct_absorption_at_589_nm_per_μm": 0, "efficiency_of_an_ideal_solar_cell_0.5_μm_thick_by_direct_absorption_percent": 15.1}, "structure": {"cell": {"a": 5.059, "b": 5.46, "c": 5.518, "beta": 90.7}, "sites": [["Be", "4g", 0, 0.2152, 0], ["P", "4i", 0.2934, 0, 0.7998], ["H", "4i", 0.227, 0, 0.5506]], "relaxed_in": "r²SCAN+rVV10", "starting_structure": "a calculated one from the Alexandria database"}, "ground_state": {"method": "r²SCAN+rVV10", "program": "dft", "energy_above_hull_meV_per_atom": 67, "magnetic_order": "none"}, "notes_on_the_results": {"notes": ["Every transition is moved up by 0.40 eV, which makes the least direct gap 2.34 eV, as in HSE06. The band gap in HSE06 is 2.27 eV, and without phonons nothing is absorbed between the two.", "The transition across r²SCAN+rVV10's least direct gap, at a point near k = (0, 0.04, 0.17), is weak: its Kane energy 2|p|²/m is 0.36 eV, as a mean over polarisations. The first transition at that point whose mean Kane energy is 1 eV or more lies 2.54 eV higher.", "Up to 9 eV, the mean ε₂, smoothed by 0.1 eV, has peaks of 1.3 at 2.6 eV, 14 at 5.9 eV and 11 at 7.0 eV.", "The mean index rises by 0.1167 from 656 to 486 nm, for an Abbe number of 14.5, which doesn't count, since the crystal absorbs at or near those wavelengths.", "Sunlight (AM1.5G) offers 9.4 mA/cm² above the band gap of 2.27 eV, of which a film 500 nm thick on a mirror, with no reflection at its front, absorbs 8.3 by direct transitions. With only the radiative loss of a perfect absorber with that gap, a film's efficiency would be 15.1%."]}, "run_times": {"this_property": ["HSE06 single point with band energies (6 atoms, 108 k-points, bands at 5 k-points): 9 s on 16 vCPUs (Intel Xeon).", "r²SCAN+rVV10 single point with independent-particle optics (6 atoms, 216 k-points, 26 bands, k·p interpolation between the k-points): 17 s on 4 vCPUs (Intel Xeon).", "r²SCAN+rVV10 single point with independent-particle optics (6 atoms, 216 k-points, 1 k-point for the optics, 10 empty bands): 9 s on 4 vCPUs (Intel Xeon).", "Together these used 4.1 vCPU-minutes."]}}